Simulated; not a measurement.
{"property": "binding energies and charge levels of a defect pair", "host": "wurtzite AlN", "formula": "AlN", "space_group": "P6_3mc", "defect": "Ti on a site of Al next to an interstitial H", "symbol": "Ti_Al–H_i", "method": "The defects' values and the gaps are calculated by DFT, and not measured. The main ones are the hybrid HSE06's, with PBE0's and r²SCAN's beside them where those were obtained. The program is the DFT code, a plane-wave PAW code, at 420 eV, with one mean-value k-point in each supercell. In every functional the cell is held at r²SCAN's lattice, and the host's sites and the distances between them are r²SCAN's. At each charge r²SCAN relaxed many starts in the small cell (sites, bonds made or broken, spins and random moves), and the best of those in the main cell. HSE06 then relaxed the best few at the charges that might be stable, with further starts where a carrier might settle on one atom. PBE0, whose gap is wider, relaxed HSE06's lowest states again. Charged cells have Kumagai and Oba's correction (Phys. Rev. B 89, 195205), by our own code, with the static permittivity. Band edges are the perfect crystal's in the same functional, a hybrid's from a coarse mesh plus r²SCAN's change to a fine one, and they aren't shifted to the measured gap. As a check of the size, r²SCAN's lowest structures were relaxed again in the large cell. There is no spin–orbit coupling, dispersion term or vibrational energy. Each run's spin is collinear and fixed. Open shells with no net spin were tried only on dangling bonds in a covalent crystal, or where some moments had turned over by themselves. Holes on separate anions were mostly tried only with parallel spins, so their net spin is undecided.", "known_error": "Against 60 measured levels of pairs, most of them in Si and none a deep one in an oxide, this method's HSE06 missed by 0.09 eV on average and by at most 0.42, so close levels or spins may be in the wrong order, and 14 of the 60 came out metastable or at or beyond a band's edge. Against 18 measured binding energies HSE06 missed by 0.21 eV on average and by at most 0.74, nearly always binding too strongly. Other functionals' values weren't checked against measurements. Levels in wide-gap oxides and nitrides are probably less sure, since they move with the share of exact exchange. The large cell moved about 95% of r²SCAN's levels and bindings by 0.09 eV or less, though it tends to move a layered host's further. Searching 61 defects again, with three times the random moves, found a lower state in HSE06 for 5 of them, by 0.2 to 0.5 eV, and at 7 of 183 stable charges.", "definitions": "The two parts are nearest neighbours of their kinds of site, and an interstitial lies beside its partner or on an atom beside it. A binding energy is the separate parts' energy less the pair's, so it's positive where they attract. At a fixed charge the parts share it in the cheapest way that their counted states allow, which may leave a hole (h⁺) or an electron (e⁻) to the crystal. At a given Fermi level each has its own stable charge, and electrons come and go at that level. A neutral defect is the lowest of its neutral state and its charged ones with their carriers given to the crystal, at the band's edge or self-trapped. Each charge has the lowest sites, shape and spin that were found for it, so a level may join states on unlike sites. Levels are thermodynamic. Stable charges, structures and unlabelled values are HSE06's. A level at or just beyond an edge is of a localised state, and may lie inside the real gap, above all where HSE06's is too narrow. Another functional's values are for the same charges, from its own valence band, and may lie outside its own gap. They're left out where no such state was obtained in it, or its lowest isn't counted. A state isn't counted if a carrier has over 30% of its weight spread on the far half of the atoms, so shallow, hydrogen-like levels are missing, and such a donor or acceptor shows as charged across the gap. Nor is one in which the host breaks down at an extreme charge, by joining its anions with more holes than the parts bring or by further atoms leaving their sites, though most that have a milder charge's shape do count, as do most pairs with v_O at +2. Such states weren't searched in full. A state's energy is its cell's less the perfect cell's, with its electrons exchanged at the valence band's top and no reservoir for its atoms. Its nearest atoms are in Å from its middle. An atom's moment is the spin in its share of the cell, which can be a neighbour's dangling bond's. A small v is a vacancy.", "notes_with_values_in_HSE06_unless_they_name_another_method": [], "band_gap_eV": {"HSE06": 5.6, "PBE0": 6.32, "r2SCAN": 4.88}, "binding_energies": {"at_fixed_charge": [{"reaction": "Ti_Al(+1) + H_i(+1) → Ti_Al–H_i(+2)", "binding_eV": {"HSE06": -0.59, "PBE0": -0.59, "r2SCAN": -0.58, "r2SCAN_in_the_large_cell": -0.58}}, {"reaction": "Ti_Al(+1) + H_i(-1) → Ti_Al–H_i(0)", "binding_eV": {"HSE06": 1.33, "PBE0": 1.33, "r2SCAN": 1.31, "r2SCAN_in_the_large_cell": 1.3}}, {"reaction": "Ti_Al(0) + H_i(-1) → Ti_Al–H_i(-1)", "binding_eV": {"HSE06": 0.72, "PBE0": 0.73, "r2SCAN": 0.72, "r2SCAN_in_the_large_cell": 0.73}}, {"reaction": "Ti_Al(-1) + H_i(-1) → Ti_Al–H_i(-2)", "binding_eV": {"HSE06": 0.09, "PBE0": 0.09, "r2SCAN": 0.09, "r2SCAN_in_the_large_cell": 0.12}}], "by_fermi_level_in_HSE06": [{"fermi_level": "the valence band's top", "reaction": "Ti_Al(+1) + H_i(+1) → Ti_Al–H_i(+2)", "binding_eV": {"HSE06": -0.59}}, {"fermi_level": "mid-gap", "reaction": "Ti_Al(+1) + H_i(+1) + 2 e⁻ → Ti_Al–H_i(0)", "binding_eV": {"HSE06": 0.46}}, {"fermi_level": "the conduction band's bottom", "reaction": "Ti_Al(-1) + H_i(-1) → Ti_Al–H_i(-2)", "binding_eV": {"HSE06": 0.09}}], "between_neutral_defects_in_HSE06": {"binding_eV": {"HSE06": 2.5}, "with_their_carriers_in_the_crystal": []}}, "stable_charges_in_HSE06": [2, 0, -1, -2], "charge_transition_levels": [{"transition": "(+2/0)", "above_valence_band_eV": {"HSE06": 2.28, "PBE0": 2.65, "r2SCAN": 1.67, "r2SCAN_in_the_large_cell": 1.68}, "below_conduction_band_in_HSE06_eV": 3.32}, {"transition": "(0/-1)", "above_valence_band_eV": {"HSE06": 4.17, "PBE0": 4.54, "r2SCAN": 3.84, "r2SCAN_in_the_large_cell": 3.82}, "below_conduction_band_in_HSE06_eV": 1.43}, {"transition": "(-1/-2)", "above_valence_band_eV": {"HSE06": 5.59, "PBE0": 5.97, "r2SCAN": 5.02, "r2SCAN_in_the_large_cell": 5.0}, "below_conduction_band_in_HSE06_eV": 0.01}], "levels_of_metastable_charges_between": [{"transition": "(+2/+1)", "above_valence_band_eV": {"HSE06": 2.62, "r2SCAN": 2.3}, "below_conduction_band_in_HSE06_eV": 2.98}, {"transition": "(+1/0)", "above_valence_band_eV": {"HSE06": 1.94, "r2SCAN": 1.04}, "below_conduction_band_in_HSE06_eV": 3.66}], "parts_alone": {"Ti_Al": {"stable_charges_in_HSE06": [1, 0, -1], "charge_transition_levels": [{"transition": "(+1/0)", "above_valence_band_eV": {"HSE06": 3.56, "PBE0": 3.93, "r2SCAN": 3.25, "r2SCAN_in_the_large_cell": 3.25}, "below_conduction_band_in_HSE06_eV": 2.04}, {"transition": "(0/-1)", "above_valence_band_eV": {"HSE06": 4.95, "PBE0": 5.33, "r2SCAN": 4.4, "r2SCAN_in_the_large_cell": 4.38}, "below_conduction_band_in_HSE06_eV": 0.65}]}, "H_i": {"stable_charges_in_HSE06": [1, -1], "charge_transition_levels": [{"transition": "(+1/-1)", "above_valence_band_eV": {"HSE06": 3.23, "PBE0": 3.61, "r2SCAN": 2.62, "r2SCAN_in_the_large_cell": 2.62}, "below_conduction_band_in_HSE06_eV": 2.37}], "levels_of_metastable_charges_between": [{"transition": "(+1/0)", "above_valence_band_eV": {"HSE06": 4.07, "r2SCAN": 3.36}, "below_conduction_band_in_HSE06_eV": 1.53}, {"transition": "(0/-1)", "above_valence_band_eV": {"HSE06": 2.39, "r2SCAN": 1.87}, "below_conduction_band_in_HSE06_eV": 3.2}]}}, "states": [{"method": "HSE06", "charge": 2, "stable_for_fermi_levels_eV": [0.0, 2.28], "net_spin_μB": 0, "structure": "One Ti lies on a 4-fold site of Al, with 4 N at 1.90 to 1.94 Å. One H lies between the sites, with 1 N at 1.03 Å. Those two atoms are 2.79 Å apart.", "energy_eV": {"HSE06": -1979.916}, "of_which_Kumagai_Oba_correction_eV": 0.969, "nearest_atoms": ["Ti 0.81 -0.80 -0.81", "H -0.81 0.80 0.81", "N -0.75 1.79 1.10", "N 2.38 -1.71 -1.34", "N -0.78 -1.70 -1.34", "N 0.80 1.04 -1.36", "N 0.80 -0.78 1.13", "Al -2.45 0.98 1.83", "Al 0.92 1.00 1.81", "Al -0.78 1.96 -0.90", "N -2.30 -0.77 1.15", "N -2.31 1.00 -1.35"], "next_state_found": {"method": "HSE06", "higher_by_eV": {"HSE06": 0.07}, "net_spin_μB": 0, "structure": "One H lies between the sites, with 1 N at 1.01 Å. One Ti lies on a 4-fold site of Al, with 4 N at 1.89 to 1.96 Å. Those two atoms are 2.62 Å apart. Of the host's other atoms, these have drawn together: N–Al from 3.08 to 2.09 Å. Of the host's other atoms, these have drawn apart: Al–N from 1.90 to 2.91 Å."}}, {"method": "HSE06", "charge": 1, "stable_for_fermi_levels_eV": null, "net_spin_μB": 1, "structure": "One H lies between the sites, with 1 N at 1.03 Å. One Ti lies on a 4-fold site of Al, with 4 N at 1.94 to 2.13 Å. Those two atoms are 3.16 Å apart. Its largest moments, in μB, are 0.87 on Ti.", "energy_eV": {"HSE06": -1977.299}, "of_which_Kumagai_Oba_correction_eV": 0.295}, {"method": "HSE06", "charge": 0, "stable_for_fermi_levels_eV": [2.28, 4.17], "net_spin_μB": 0, "structure": "One Ti lies on a 4-fold site of Al, with 1 H at 1.71 Å and 4 N at 1.93 to 2.04 Å. One H lies between the sites, with 1 Ti at 1.71 Å, 2 Al at 1.85 Å and 1 N at 2.21 Å. Those two atoms are 1.71 Å apart.", "energy_eV": {"HSE06": -1975.361}, "of_which_Kumagai_Oba_correction_eV": 0, "nearest_atoms": ["Ti 0.00 0.80 -0.31", "H 0.00 -0.80 0.31", "Al -1.48 -1.73 -0.27", "Al 1.48 -1.73 -0.27", "N 1.65 0.05 -0.97", "N -1.65 0.05 -0.97", "N 0.00 0.97 1.65", "N 0.00 2.75 -0.88", "N 1.57 -1.77 1.64", "N -1.58 -1.77 1.64", "N 0.00 -2.72 -0.94", "Al 1.56 0.03 2.21", "Al -1.57 0.03 2.21"], "next_state_found": {"method": "HSE06", "higher_by_eV": {"HSE06": 2.09}, "net_spin_μB": 2, "structure": "One H lies between the sites, with 1 N at 1.02 Å. One Ti lies on a 4-fold site of Al, with 4 N at 2.05 to 2.19 Å. Those two atoms are 3.17 Å apart. Its largest moments, in μB, are 1.60 on Ti."}}, {"method": "HSE06", "charge": -1, "stable_for_fermi_levels_eV": [4.17, 5.59], "net_spin_μB": 1, "structure": "One H lies between the sites, with 1 Ti at 1.73 Å and 2 Al at 1.79 Å. One Ti lies on a 4-fold site of Al, with 1 H at 1.73 Å and 4 N at 1.99 to 2.12 Å. Those two atoms are 1.73 Å apart. Its largest moments, in μB, are 0.83 on Ti.", "energy_eV": {"HSE06": -1971.194}, "of_which_Kumagai_Oba_correction_eV": 0.115, "nearest_atoms": ["H 0.00 -0.81 0.31", "Ti 0.00 0.81 -0.31", "Al -1.46 -1.68 -0.24", "Al 1.46 -1.68 -0.24", "N -1.74 0.06 -0.94", "N 1.74 0.06 -0.94", "N 0.00 0.99 1.77", "N 0.00 2.85 -0.88", "N 0.00 -2.71 -0.92", "N 1.58 -1.75 1.68", "N -1.58 -1.75 1.69", "Al 1.55 0.06 2.25", "Al -1.55 0.06 2.25"], "next_state_found": {"method": "HSE06", "higher_by_eV": {"HSE06": 0.61}, "net_spin_μB": 1, "structure": "One H lies between the sites, with 3 Al at 1.80 to 1.91 Å. One Ti lies on a 4-fold site of Al, with 4 N at 1.96 to 2.11 Å and 1 H at 2.21 Å. Those two atoms are 2.21 Å apart. Its largest moments, in μB, are 0.86 on Ti."}}, {"method": "HSE06", "charge": -2, "stable_for_fermi_levels_eV": [5.59, 5.6], "net_spin_μB": 2, "structure": "One Ti lies on a 4-fold site of Al, with 1 H at 1.75 Å and 4 N at 2.11 to 2.18 Å. One H lies between the sites, with 1 Ti at 1.75 Å and 2 Al at 1.77 Å. Those two atoms are 1.75 Å apart. Its largest moments, in μB, are 1.50 on Ti and 0.11 on H.", "energy_eV": {"HSE06": -1965.605}, "of_which_Kumagai_Oba_correction_eV": 0.637, "nearest_atoms": ["Ti 0.00 0.82 -0.31", "H 0.00 -0.82 0.31", "Al -1.45 -1.67 -0.27", "Al 1.45 -1.67 -0.27", "N -1.80 -0.01 -1.02", "N 1.80 -0.01 -1.02", "N 0.00 2.90 -0.93", "N 0.00 1.00 1.87", "N 1.58 -1.77 1.66", "N -1.58 -1.77 1.66", "N 0.00 -2.73 -0.96", "Al 1.54 0.05 2.19", "Al -1.54 0.05 2.19", "Al 0.00 -2.63 2.20"]}, {"method": "HSE06", "charge": -3, "stable_for_fermi_levels_eV": null, "net_spin_μB": 3, "structure": "One Ti lies on a 4-fold site of Al, with 1 H at 1.77 Å and 4 N at 2.13 to 2.24 Å. One H lies between the sites, with 1 Ti at 1.77 Å and 2 Al at 1.78 to 1.79 Å. Those two atoms are 1.77 Å apart. Its largest moments, in μB, are 1.76 on Ti, 0.11 on H and 0.10 on Al.", "energy_eV": {"HSE06": -1959.049}, "of_which_Kumagai_Oba_correction_eV": 1.509}], "search": {"charges_tried": [-4, -3, -2, -1, 0, 1, 2, 3, 4], "r2SCAN_relaxations_in_the_small_cell": 523, "r2SCAN_relaxations_in_the_main_cell": 50, "HSE06_relaxations": 19}, "host_crystal": {"lattice": "relaxed in r²SCAN", "primitive_cell_Å": ["3.1066 0.0000 0.0000", "-1.5533 2.6904 0.0000", "0.0000 0.0000 4.9785"], "atoms_Å": ["Al 0.0000 1.7936 0.0010", "Al 1.5533 0.8968 2.4902", "N 0.0000 1.7936 1.9008", "N 1.5533 0.8968 4.3900"], "static_permittivity_in_r2SCAN_xx_yy_zz": [7.7, 7.7, 9.1], "supercells": {"small": {"atoms": 72, "nearest_image_Å": 9.6}, "main": {"atoms": 160, "nearest_image_Å": 12.4, "matrix": [[-4, 0, 0], [1, -2, 2], [2, 5, 0]], "k_point": [0.188, 0.145, 0.25]}, "large": {"atoms": 320, "nearest_image_Å": 15.9}}}, "run_times": ["search of many r²SCAN relaxations, four at a time, in the small cell, 13 runs (72 to 73 atoms): 498 to 1,012 s each on 16 vCPUs (AMD EPYC).", "r²SCAN relaxation, in the main cell, 51 runs: 26 to 369 s each on 8 vCPUs (AMD EPYC, Intel Xeon).", "HSE06 band edges, in the primitive cell (4 atoms): 8 s on 32 vCPUs (AMD EPYC).", "r²SCAN band edges, in the primitive cell, 2 runs (4 atoms): 6 to 10 s each on 32 vCPUs (AMD EPYC).", "HSE06 relaxation, in the main cell, 20 runs: 5 to 20 s each on one H100.", "r²SCAN relaxation, in the large cell: 29 s on 32 vCPUs (AMD EPYC).", "r²SCAN relaxation, in the large cell, 4 runs: 5 to 8 s each on one H100.", "PBE0 relaxation, in the main cell, 5 runs: 4 to 9 s each on one H100.", "PBE0 band edges, in the primitive cell (4 atoms): 9 s on 32 vCPUs (AMD EPYC)."]}